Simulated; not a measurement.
{"formula": "Ge2SiSe4", "space_group": "P2_1/c", "property": "lattice thermal conductivity", "of": {"temperature_K": 300}, "method": {"name": "the phonons' Boltzmann equation with three-phonon, four-phonon and isotope scattering, and wave-like tunnelling between branches, on forces from r²SCAN+rVV10", "program": "The DFT code, phono3py 4.13 and FourPhonon 1.3, with our own scripts for the force constants", "known_error": "In our test of r²SCAN near 300 K on 7 crystals with such strongly damped phonons, it was typically a factor of 1.4 from the measured value, and mostly too low."}, "notes": ["The crystal is taken as perfectly ordered, and any mixing of its elements on one kind of site, as in a solid solution, would usually lower the conductivity, and greatly if their masses differ widely.", "The conductivity is a mean over directions, for the perfect lattice as it is at 0 K, whether or not that survives to this temperature.", "The force constants were fitted to the forces in 70 randomly displaced supercells, with Born charges found by perturbation theory with r²SCAN.", "The strongest bonds set the cubic forces' share, which says little of a loosely held atom.", "The carriers' medians are weighted by the heat that each mode carries, and that of the free path needn't be the product of the other two. These medians follow whichever modes still carry the heat, so more scattering can raise them.", "Branches are counted from the lowest at each wavevector.", "The phonons' mesh has 245 wavevectors, and a listed mode's share of the heat is that of all its equivalent wavevectors together. The modes nearest Γ also stand for the longer waves that the mesh misses, so their shares, and those of the lowest frequencies, depend on the mesh.", "Tunnelling between branches is in the conductivity, and is left out of the shares of the heat and of the medians.", "An element's sites are numbered in the order in which the structure lists them.", "Wavevectors q are in the reciprocal axes of the conventional cell.", "The remaining notes are on the crystal's structure and ground state.", "The gap in r²SCAN+rVV10 is typically 20 to 30% too narrow, by our tests."], "caution": "Some of these results are doubtful; see the notes after them.", "structure": {"cell": {"a": 7.988, "b": 7.311, "c": 12.986, "beta": 107.87}, "sites": [["Ge", "4e", 0.0508, 0.093, 0.352], ["Ge", "4e", 0.4347, 0.6051, 0.1228], ["Si", "4e", 0.3034, 0.7507, 0.8537], ["Se", "4e", 0.1194, 0.7099, 0.9573], ["Se", "4e", 0.237, 0.5181, 0.7322], ["Se", "4e", 0.2553, 0.4756, 0.2669], ["Se", "4e", 0.4093, 0.2198, 0.5456]], "relaxed_in": "r²SCAN+rVV10", "starting_structure": "a guess, made by putting other elements into another crystal's structure, and relaxing or resizing it with learned potentials"}, "values": {"conductivity_W_per_m_K": 0.75, "conductivity_by_axis_W_per_m_K": {"a": 0.82, "b": 0.63, "c": 0.77}, "principal_conductivities_W_per_m_K": [0.63, 0.75, 0.89], "isotopically_pure_conductivity_W_per_m_K": 0.76, "conductivity_in_100_nm_grains_W_per_m_K": 0.61, "conductivity_by_axis_within_one_100_nm_grain_W_per_m_K": {"a": 0.69, "b": 0.48, "c": 0.62}, "frequency_below_which_heat_is_carried_in_100_nm_grains_cm-1": {"50%": 26, "90%": 66}, "percent_of_heat_by_the_lowest_three_branches_in_100_nm_grains": 72, "lattice_thermal_diffusivity_mm2_per_s": 0.5, "isochoric_heat_capacity_MJ_per_m3_K": 1.5, "heat_carriers": {"median_free_path_nm": 21, "median_speed_km_per_s": 1.6, "median_lifetime_ps": 11, "percent_of_heat_capacity_that_carries_half_the_heat": 0.53}, "frequency_below_which_heat_is_carried_cm-1": {"50%": 23, "90%": 54}, "percent_of_heat_by_frequency_cm-1": {"0 to 10": 8, "10 to 20": 33, "20 to 30": 27, "30 to 40": 16, "40 to 50": 5, "50 to 60": 3, "60 to 70": 1, "70 to 80": 1, "80 to 90": 1, "90 to 100": 1, "over 100": 5}, "percent_of_heat_by_branch": {"1": 27, "2": 28, "3": 24, "4": 5, "5": 3, "6": 1, "7 to 84": 13}, "modes_that_carry_the_most_heat": [{"branch": 3, "at": "q = (0, 1/7, 1/5)", "equivalent_wavevectors": 4, "frequency_cm-1": 24, "speed_km_per_s": 2.6, "lifetime_ps": 20, "percent_of_heat": 3.6}, {"branch": 3, "at": "q = (0, 0, 1/5)", "equivalent_wavevectors": 2, "frequency_cm-1": 15, "speed_km_per_s": 2.7, "lifetime_ps": 37, "percent_of_heat": 3.4}, {"branch": 2, "at": "q = (0, 1/7, 0)", "equivalent_wavevectors": 2, "frequency_cm-1": 12, "speed_km_per_s": 1.8, "lifetime_ps": 55, "percent_of_heat": 3.0}, {"branch": 1, "at": "q = (0, 0, 1/5)", "equivalent_wavevectors": 2, "frequency_cm-1": 9, "speed_km_per_s": 1.8, "lifetime_ps": 71, "percent_of_heat": 2.7}, {"branch": 3, "at": "q = (0, 1/7, 0)", "equivalent_wavevectors": 2, "frequency_cm-1": 16, "speed_km_per_s": 2.3, "lifetime_ps": 30, "percent_of_heat": 2.6}, {"branch": 2, "at": "q = (1/7, 1/7, 0)", "equivalent_wavevectors": 4, "frequency_cm-1": 16, "speed_km_per_s": 2.0, "lifetime_ps": 24, "percent_of_heat": 2.5}, {"branch": 1, "at": "q = (1/7, 0, 0)", "equivalent_wavevectors": 2, "frequency_cm-1": 10, "speed_km_per_s": 1.6, "lifetime_ps": 62, "percent_of_heat": 2.2}, {"branch": 2, "at": "q = (1/7, 0, 0)", "equivalent_wavevectors": 2, "frequency_cm-1": 12, "speed_km_per_s": 2.3, "lifetime_ps": 27, "percent_of_heat": 2.0}], "heat_capacity_weighted_anharmonic_linewidth_percent_of_frequency": 4.3, "cubic_forces_at_classical_thermal_displacements_percent_of_harmonic": 18, "four_phonon_percent_of_heat_carrying_phonons_scattering": 9, "tunnelling_percent_of_conductivity": 23}, "ground_state": {"method": "r²SCAN+rVV10", "program": "dft", "energy_above_hull_meV_per_atom": 36, "magnetic_order": "none"}, "notes_on_the_results": {"notes": ["The direction of the lowest principal value lies along b.", "The conductivity would be 9% higher without four-phonon scattering, and unchanged in the relaxation-time approximation.", "Our own correction for the longest sound waves, which phono3py's mesh samples poorly, gives 13% of the conductivity.", "The grains' walls are taken to scatter every phonon. The conductivity in grains includes 0.17 W/(m K) of tunnelling, which was calculated again with the walls' scattering added to the modes' widths. The values by axis within one grain include tunnelling.", "Tunnelling isn't calculated again for the mean values without four-phonon scattering and with one isotope of each element, but is held at 0.17 W/(m K).", "By the fitted force constants, the lowest optical mode at Γ is 37 cm⁻¹, with 57% of its kinetic energy on Se (19% on Se3 and 18% on Se2) and 37% on Ge (26% on Ge1 and 11% on Ge2); and the lowest mode of the waves that double the cell, at q = (0, 1/2, 1/2), is 23 cm⁻¹, with 61% of its kinetic energy on Se (20% on Se1 and 15% on Se4) and 35% on Ge (20% on Ge1 and 15% on Ge2). Under 40 cm⁻¹ the fit can be off by tens of cm⁻¹, and can hide a weak instability. A mode can be low because its atoms are heavy, so these shares needn't show which atom is held most loosely.", "At 300 K its phonons are strongly damped. Heat then also shifts their frequencies, which is left out, and can change the value by a third or more.", "A separate calculation of its harmonic spectrum, by frozen waves, found no imaginary mode at its own wavevectors."]}, "run_times": {"this_property": ["Drawing of randomly displaced supercells: 2 s on 4 vCPUs (AMD EPYC).", "r²SCAN+rVV10 single point, 74 runs: from 13 s (84 atoms, 4 k-points) to 2.2 min (140 atoms, 2×2×2 k-mesh) on 16 vCPUs, summing to 62 min.", "r²SCAN DFPT permittivity and Born charges with their ground state (28 atoms, 24 k-points, further k-points of its own for the field's response): 2.0 min on 16 vCPUs (AMD EPYC).", "phono3py and FourPhonon, phonon Boltzmann transport with three-phonon scattering and randomly sampled four-phonon processes, after a fit of force constants to given forces (28 atoms, 245 three-phonon q-points): 6.5 min on 16 vCPUs (AMD EPYC).", "Together these used 19 vCPU-hours."]}}